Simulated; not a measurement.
{"material": "amorphous SiO₂/largely crystalline HfO₂ with an oxide layer of 75% Sc and 25% Nb", "family": "dipole layers between amorphous silica and largely crystalline hafnia", "design": {"dopant": "Sc", "codopant": "Nb", "share": 25}, "added_cations_1e14_per_cm2": {"Nb": 1.81, "Sc": 5.44}, "method": "Learned potentials made this structure. NEP89 quenched the two films, and PET-MAD relaxed them, and then, with every mass set to 25 u, melted the middle of the stack at 5000 K, held it at 3200 K for 4.5 ps, cooled it to 1400 K in 9 ps and then to 100 K, and relaxed it. r²SCAN at 500 eV (PAW, Γ point, dipole correction) then relaxed it for up to 12 steps, towards 0.12 eV/Å. Atoms tagged 0 stayed where the potentials put them, and those tagged 2 moved as one body. The undoped stacks' and crystalline oxides' values were calculated beforehand in the DFT code, with the same PAW files. A threshold shift is the vacuum step of a blank, which is the same stack with a layer of HfO₂, less this stack's.", "check_against_measurements": "This method missed its check: for six elements, differences between mean shifts were 0.32 V off, where 0.25 was allowed and predicting no change gives 0.44. That supports a large change's direction, and not its size. The other quantities are unchecked. No measured shift was compared for Nb. Measured with Sc alone, in other stacks: −0.05 V for a whole film of its oxide, with fixed charge taken out (Adachi et al., ECS Transactions 11(4), 157, 2007).", "limits": "There is no silicon channel, gate metal or fixed charge, and the layer was put at the interface by hand. The potentials have no explicit long-range electrostatics. PET-MAD's energies favour large dipoles more than r²SCAN's do, so it probably exaggerates differences between layers. The slab's free faces can set its gap. The melt's height is fixed by an assumed volume for each oxide, which the added thickness mostly repeats.", "note": "This is one small glass. Its step scatters from glass to glass by 0.6 to 1.2 V, depending on the layer, so only the mean of many is a prediction. A state's shares are as the DFT code divides it among the atoms, and another division would give other shares.", "zero_of_the_shifts": "The blank only adds HfO₂ to HfO₂, which should shift nothing, yet its vacuum step lies 0.26 ± 0.05 V from that of the stack with no layer, for an unknown cause. So the zero of these shifts is unsure by about that much, and those from the blank were mostly more negative than the measured ones. This layer's mean shift is negative from the blank and positive from the stack with no layer, so the calculation doesn't show which way it moves a threshold.", "threshold_shift_of_all_cells_V": {"mean": -0.209, "standard_error": 0.058, "cells": 128, "mean_from_the_stack_with_no_layer": 0.055}, "r2SCAN": {"vacuum_step_hafnia_less_silica_eV": -1.392, "slab_gap_eV": 3.521, "highest_filled_state_shares": {"O": 0.94, "Si": 0.01, "Hf": 0.03, "Sc": 0.01, "Nb": 0.0}, "lowest_empty_state_shares": {"O": 0.31, "Si": 0.01, "Hf": 0.04, "Sc": 0.03, "Nb": 0.61}, "threshold_shift_V": 0.376, "largest_force_left_eV_per_angstrom": 0.1, "dopants": {"Nb": {"effective_coordination_number": 3.77, "oxygen_bond_angstrom": 1.871, "share_of_its_oxygens_on_Si": 0.0, "share_of_its_oxygens_on_Hf": 0.57}, "Sc": {"effective_coordination_number": 4.71, "oxygen_bond_angstrom": 2.072, "share_of_its_oxygens_on_Si": 0.4, "share_of_its_oxygens_on_Hf": 0.52}}, "Si_O_Si_bridges": 42, "oxygens_on_one_Si": 12, "O_O_bonds": 0}, "structure_from_the_learned_potentials": {"cell_angstrom": [10.5, 10.5, 29.0], "elements": "O Si O O O Si Si Si Si O O Si O O O O Si O O O O O O Si O Si O O O O O Si O O O O Si O O Si O O Si O Si Si O O O Si Si Si Si O Si Si O Si O O O Si Si O O O O O O O O O O Hf O O O Hf Hf Hf O O O Hf O O O O Hf Hf Hf Hf O Hf Hf O O O O O Hf Hf O O O Hf Hf Hf O O O O O O O Hf O O O O O O O Hf O O Hf Hf Hf O O Hf O O O O Hf O O O O O O Hf O Sc O O O O O O O O O O Sc Nb Nb Sc O Sc O O Sc Sc", "tags": "1001110111111100000110001101011101111010101110000101000111010000011100012222111221212111111121221122212122212222111211122112121221112211221122121111111111111111111111", "positions_angstrom": [[4.725, 9.637, 11.992], [4.524, 10.298, 5.839], [1.972, 4.996, 6.385], [3.18, 10.008, 10.053], [2.205, 3.741, 10.88], [5.918, 3.535, 11.658], [3.104, 3.962, 6.955], [10.126, 6.137, 13.014], [6.001, 9.255, 11.068], [0.877, 8.344, 10.395], [8.499, 6.196, 12.632], [0.462, 8.874, 11.885], [1.709, 9.919, 12.213], [7.264, 3.451, 10.686], [4.598, 0.019, 7.477], [3.506, 0.895, 5.175], [0.924, 6.164, 6.85], [7.426, 4.479, 6.232], [9.435, 8.549, 8.549], [0.525, 5.236, 12.046], [7.025, 10.444, 11.287], [1.912, 10.171, 6.78], [0.801, 6.593, 8.419], [9.848, 1.529, 6.183], [0.316, 7.628, 12.949], [5.525, 7.233, 15.484], [3.828, 8.836, 5.614], [8.757, 1.508, 12.22], [4.62, 3.964, 6.288], [0.069, 1.801, 18.0], [3.736, 5.857, 10.702], [10.39, 7.54, 9.388], [3.237, 8.404, 8.133], [6.184, 2.313, 12.703], [5.764, 4.896, 12.508], [2.831, 4.792, 13.415], [3.159, 9.375, 11.584], [7.57, 10.186, 7.432], [5.291, 0.681, 16.523], [2.565, 8.672, 6.659], [9.514, 9.559, 11.872], [9.697, 3.078, 6.59], [7.655, 1.974, 13.337], [6.819, 7.927, 11.558], [7.889, 6.752, 11.199], [2.15, 1.126, 6.058], [9.974, 0.565, 7.496], [9.91, 5.659, 6.466], [6.497, 2.114, 6.819], [3.492, 4.402, 10.077], [7.138, 0.727, 6.248], [8.595, 0.25, 11.27], [8.919, 4.444, 6.938], [8.658, 4.427, 8.556], [4.135, 9.626, 8.762], [7.311, 4.473, 9.449], [5.512, 9.135, 9.516], [1.676, 4.112, 12.382], [6.092, 4.233, 8.434], [3.036, 7.946, 12.47], [2.488, 2.455, 6.954], [8.942, 10.105, 8.314], [6.124, 3.7, 6.891], [1.508, 7.546, 6.176], [8.492, 1.073, 5.404], [7.048, 5.904, 10.135], [8.937, 0.401, 9.713], [9.309, 6.912, 10.415], [3.309, 4.565, 8.42], [6.03, 0.002, 5.303], [0.724, 1.404, 5.326], [4.679, 3.368, 10.603], [3.579, 2.866, 22.007], [5.329, 3.982, 22.288], [0.082, 5.392, 21.806], [5.322, 5.353, 23.757], [3.524, 1.918, 18.039], [7.171, 0.265, 19.648], [6.989, 5.222, 19.702], [7.082, 1.399, 23.397], [7.08, 0.143, 21.816], [5.501, 1.459, 19.505], [1.828, 0.103, 23.769], [5.581, 2.396, 17.652], [7.076, 8.116, 21.998], [3.18, 7.293, 19.123], [1.844, 9.629, 20.099], [2.215, 7.862, 16.25], [1.924, 8.579, 18.176], [3.592, 0.538, 19.708], [10.362, 5.608, 19.667], [1.76, 3.106, 18.284], [3.567, 5.393, 21.806], [8.87, 2.987, 18.155], [8.833, 3.981, 22.291], [8.826, 5.356, 23.758], [8.797, 1.502, 19.84], [5.214, 4.166, 20.182], [8.834, 0.104, 23.767], [5.33, 0.104, 23.771], [5.327, 9.234, 22.298], [3.684, 5.442, 19.651], [3.576, 0.142, 21.814], [3.442, 9.988, 14.683], [0.082, 2.866, 22.008], [3.573, 6.644, 23.391], [1.83, 3.984, 22.294], [0.116, 0.524, 19.712], [0.081, 0.144, 21.81], [0.075, 8.118, 22.001], [5.333, 2.546, 23.817], [1.822, 7.796, 23.821], [8.803, 4.182, 20.118], [10.056, 5.473, 14.495], [8.881, 3.78, 16.322], [3.581, 1.397, 23.397], [8.475, 6.531, 19.129], [3.235, 4.629, 17.844], [7.465, 1.368, 17.645], [1.832, 2.546, 23.825], [5.327, 7.794, 23.819], [6.911, 3.908, 18.167], [8.379, 3.314, 13.866], [7.074, 6.647, 23.387], [0.07, 4.327, 18.216], [7.072, 5.392, 21.802], [5.128, 8.244, 18.665], [8.827, 9.234, 22.294], [0.081, 1.395, 23.398], [1.832, 3.152, 16.104], [0.421, 7.249, 18.725], [7.041, 10.26, 16.042], [7.083, 2.867, 22.004], [8.823, 7.796, 23.818], [0.102, 9.678, 18.164], [1.837, 4.495, 20.075], [1.825, 9.234, 22.295], [3.575, 8.117, 22.007], [3.718, 9.66, 18.247], [1.826, 1.7, 19.874], [1.826, 5.354, 23.768], [8.831, 2.547, 23.824], [8.857, 9.435, 20.121], [0.075, 6.648, 23.391], [1.016, 2.959, 13.268], [4.187, 6.091, 12.585], [8.899, 9.385, 16.445], [6.95, 9.221, 18.204], [7.41, 0.841, 14.467], [5.55, 6.621, 19.736], [5.338, 9.563, 20.258], [4.142, 7.04, 14.58], [1.867, 0.127, 16.754], [0.74, 9.362, 14.706], [5.064, 7.177, 17.022], [6.459, 5.963, 15.22], [8.054, 4.948, 14.879], [2.498, 8.507, 14.499], [0.083, 10.382, 16.118], [9.001, 8.368, 18.399], [10.034, 1.355, 15.273], [3.412, 1.181, 16.002], [4.594, 3.084, 15.918], [6.255, 8.653, 15.23], [3.294, 4.468, 15.719], [10.459, 3.256, 14.884]]}, "structure_after_r2SCAN": {"cell_angstrom": [10.5, 10.5, 29.0], "elements": "O Si O O O Si Si Si Si O O Si O O O O Si O O O O O O Si O Si O O O O O Si O O O O Si O O Si O O Si O Si Si O O O Si Si Si Si O Si Si O Si O O O Si Si O O O O O O O O O O Hf O O O Hf Hf Hf O O O Hf O O O O Hf Hf Hf Hf O Hf Hf O O O O O Hf Hf O O O Hf Hf Hf O O O O O O O Hf O O O O O O O Hf O O Hf Hf Hf O O Hf O O O O Hf O O O O O O Hf O Sc O O O O O O O O O O Sc Nb Nb Sc O Sc O O Sc Sc", "tags": "1001110111111100000110001101011101111010101110000101000111010000011100012222111221212111111121221122212122212222111211122112121221112211221122121111111111111111111111", "positions_angstrom": [[4.738, 9.799, 11.974], [4.524, 10.298, 5.839], [1.972, 4.996, 6.385], [3.174, 10.058, 10.025], [2.175, 3.808, 10.836], [5.9, 3.656, 11.64], [3.104, 3.962, 6.955], [10.106, 6.242, 12.895], [5.994, 9.346, 11.06], [0.888, 8.41, 10.341], [8.464, 6.33, 12.574], [0.468, 8.958, 11.814], [1.714, 9.988, 12.171], [7.268, 3.593, 10.707], [4.598, 0.019, 7.477], [3.506, 0.895, 5.175], [0.924, 6.164, 6.85], [7.426, 4.479, 6.232], [9.435, 8.549, 8.549], [0.404, 5.292, 11.892], [7.039, 10.51, 11.256], [1.912, 10.171, 6.78], [0.801, 6.593, 8.419], [9.848, 1.529, 6.183], [0.393, 7.688, 12.861], [5.318, 7.485, 15.488], [3.828, 8.836, 5.614], [8.763, 1.585, 12.172], [4.62, 3.964, 6.288], [-0.258, 2.376, 17.851], [3.714, 5.931, 10.691], [10.406, 7.56, 9.373], [3.237, 8.404, 8.133], [6.136, 2.385, 12.606], [5.78, 5.009, 12.524], [2.685, 5.006, 13.291], [3.189, 9.479, 11.568], [7.57, 10.186, 7.432], [4.938, 1.239, 16.224], [2.565, 8.672, 6.659], [9.511, 9.608, 11.848], [9.697, 3.078, 6.59], [7.626, 2.115, 13.227], [6.782, 8.0, 11.536], [7.855, 6.851, 11.128], [2.15, 1.126, 6.058], [9.974, 0.565, 7.496], [9.91, 5.659, 6.466], [6.497, 2.114, 6.819], [3.469, 4.474, 10.066], [7.138, 0.727, 6.248], [8.605, 0.313, 11.248], [8.919, 4.444, 6.938], [8.658, 4.427, 8.556], [4.135, 9.626, 8.762], [7.308, 4.544, 9.424], [5.502, 9.152, 9.521], [1.585, 4.215, 12.298], [6.092, 4.233, 8.434], [3.091, 8.065, 12.436], [2.488, 2.455, 6.954], [8.942, 10.105, 8.314], [6.124, 3.7, 6.891], [1.508, 7.546, 6.176], [8.492, 1.073, 5.404], [7.042, 6.015, 10.033], [8.951, 0.421, 9.693], [9.316, 6.973, 10.416], [3.309, 4.565, 8.42], [6.03, 0.002, 5.303], [0.724, 1.404, 5.326], [4.666, 3.477, 10.599], [3.206, 3.466, 21.778], [4.957, 4.583, 22.059], [-0.29, 5.993, 21.577], [4.95, 5.954, 23.528], [3.163, 2.402, 17.794], [6.814, 0.83, 19.428], [6.603, 5.801, 19.453], [6.709, 2.0, 23.169], [6.707, 0.743, 21.587], [5.136, 2.01, 19.286], [1.456, 0.704, 23.541], [5.246, 2.923, 17.41], [6.704, 8.717, 21.77], [2.856, 7.851, 18.878], [1.482, 10.176, 19.853], [1.945, 8.178, 16.149], [1.563, 9.138, 17.987], [3.265, 1.068, 19.467], [9.997, 6.147, 19.434], [1.409, 3.646, 18.103], [3.195, 5.994, 21.577], [8.516, 3.521, 17.949], [8.46, 4.582, 22.062], [8.453, 5.956, 23.529], [8.432, 2.065, 19.634], [4.845, 4.729, 19.937], [8.462, 0.704, 23.539], [4.957, 0.704, 23.542], [4.954, 9.834, 22.069], [3.32, 6.003, 19.444], [3.204, 0.742, 21.585], [3.139, 10.229, 14.608], [-0.291, 3.467, 21.78], [3.2, 7.245, 23.163], [1.457, 4.584, 22.066], [-0.249, 1.084, 19.477], [-0.292, 0.744, 21.581], [-0.297, 8.718, 21.773], [4.96, 3.147, 23.588], [1.449, 8.397, 23.592], [8.421, 4.76, 19.902], [10.005, 5.639, 14.384], [8.562, 4.141, 16.078], [3.208, 1.997, 23.169], [8.111, 7.066, 18.896], [2.86, 5.157, 17.661], [7.104, 1.849, 17.449], [1.46, 3.146, 23.596], [4.955, 8.394, 23.591], [6.578, 4.427, 17.956], [8.288, 3.514, 13.656], [6.702, 7.247, 23.158], [-0.291, 4.887, 17.976], [6.7, 5.993, 21.573], [4.782, 8.728, 18.478], [8.455, 9.835, 22.065], [-0.291, 1.996, 23.169], [1.555, 3.553, 15.959], [0.061, 7.819, 18.554], [6.623, 10.637, 15.944], [6.711, 3.468, 21.775], [8.45, 8.397, 23.59], [-0.319, 10.22, 17.924], [1.458, 5.067, 19.87], [1.453, 9.835, 22.066], [3.202, 8.718, 21.778], [3.408, 10.18, 17.989], [1.503, 2.238, 19.673], [1.454, 5.955, 23.539], [8.458, 3.147, 23.596], [8.482, 10.005, 19.906], [-0.297, 7.249, 23.162], [0.939, 3.088, 13.218], [4.153, 6.218, 12.566], [8.515, 9.661, 16.212], [6.579, 9.763, 18.0], [7.325, 1.018, 14.364], [5.166, 7.217, 19.707], [4.969, 10.106, 20.024], [3.898, 7.04, 14.699], [1.476, 0.443, 16.544], [0.469, 9.577, 14.472], [5.061, 7.308, 17.074], [6.473, 6.509, 14.994], [7.845, 5.233, 14.539], [2.255, 8.732, 14.399], [-0.298, 10.595, 15.836], [8.622, 8.878, 18.202], [9.773, 1.643, 15.125], [2.996, 1.608, 15.868], [4.347, 3.708, 15.753], [5.686, 9.05, 15.256], [2.997, 5.013, 15.563], [10.275, 3.537, 14.771]]}, "run_times": ["melt and quench of 2 cells with the learned potential PET-MAD, 64 runs (166 atoms): 2,977 to 4,756 s each on 4 vCPUs (AMD EPYC, Intel Xeon).", "r²SCAN relaxation, 128 runs (166 atoms): 106 to 1,069 s each on 16 vCPUs (AMD EPYC, Intel Xeon).", "HSE06 single point, 4 runs (166 atoms): 467 to 502 s each on 16 vCPUs (AMD EPYC)."]}